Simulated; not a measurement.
{"formula": "AgZn2GaTe4", "space_group": "I-42m", "property": "piezoelectric response", "method": {"name": "r²SCAN+rVV10, from the Berry phases and stresses of strained cells, the Born charges and the vibrations at Γ, at 0 K, with the response to a field in r²SCAN", "program": "dft", "known_error": "In our tests of r²SCAN on three crystals like wurtzite, d₃₃ was 2 to 20% from the measured one, and a soft crystal's coefficients, or those whose electrons' and atoms' parts largely cancel, can be much further off."}, "notes": ["The coefficients are the independent ones of one domain, in Voigt's notation, with x along a and y in the plane of a and b. e is for a held strain, and d for a free crystal. Both change sign in the inverted crystal.", "The values leave out spin–orbit coupling.", "The remaining notes are on the crystal's structure and ground state.", "r²SCAN+rVV10 puts Cu's and Ag's filled d levels too high, so such a compound's gap is typically 0.6 to 1.1 eV too narrow, and can close.", "With spin–orbit coupling a gap in r²SCAN+rVV10 is usually too narrow, so it needn't be nearer the real one than the gap without."], "caution": "Some of these results are doubtful; see the notes after them.", "structure": {"cell": {"a": 6.201, "c": 12.104}, "sites": [["Ag", "2a", 0, 0, 0], ["Zn", "4d", 0, 0.5, 0.25], ["Ga", "2b", 0, 0, 0.5], ["Te", "8i", 0.2411, 0.2411, 0.3717]], "relaxed_in": "r²SCAN+rVV10", "starting_structure": "a guess, made by putting other elements into a structure that a learned potential had relaxed, and scaling its cell"}, "values": {"largest_longitudinal_e_C_per_m2": 0.04, "largest_longitudinal_d_pC_per_N": 0.7, "largest_shear_d_pC_per_N": 2.5, "size_of_hydrostatic_d_pC_per_N": 0.0, "largest_longitudinal_g_mV_m_per_N": 7.5, "largest_thickness_coupling_k2_percent": 0.0, "largest_shear_thickness_coupling_k2_percent": 0.1, "largest_clamped_film_e31f_C_per_m2": 0.07, "largest_harvesting_figure_GPa": 0.05, "e_C_per_m2": {"e14": 0.02, "e36": 0.07}, "d_pC_per_N": {"d14": 0.6, "d36": 2.5}, "elastic_constants_GPa": {"C11": 69.9, "C12": 41.8, "C13": 42.5, "C33": 67.5, "C44": 28.8, "C66": 28.8}}, "ground_state": {"method": "r²SCAN+rVV10", "program": "dft", "energy_above_hull_meV_per_atom": 5, "magnetic_order": "none"}, "notes_on_the_results": {"notes": ["The longitudinal e is largest in size along (x, y, z) = (0.58, 0.58, 0.58), at +0.04 C/m². Of that, +0.71 comes from the electrons with the atoms held, and −0.67 from the atoms' shifts.", "A plate's most nearly longitudinal thickness vibration has a coupling k² of under 0.1%, however the plate is cut. A shear thickness vibration's k² is up to 0.1%, with the normal along (x, y, z) = (0.71, 0.00, 0.71). Its motion is along (x, y, z) = (0.00, 1.00, 0.00), with an e of 0.05 C/m² in size and a stiffness at zero field of 28.8 GPa. The static permittivity along that normal is 11.1.", "In a film that its substrate holds in the plane, the transverse coefficient e₃₁,f, which is the charge on its faces for a stretch in the plane, is up to 0.07 C/m² in size, with the film's normal along c. With that normal, e₃₁,f is −0.07 C/m² for a stretch along (x, y, z) = (0.71, −0.71, 0.00), against +0.07 for one across that. Of the −0.07, −0.65 comes from the electrons with the atoms held, and +0.58 from the atoms' shifts, to which the vibration at 174 cm⁻¹ (80% Zn and 20% Te, by kinetic energy) gives +0.34. The harvesting figure e₃₁,f²/ε is up to 0.05 GPa, with the normal along c, where the film's relative permittivity is 11.2.", "In size, the largest longitudinal d is 0.7 pC/N, along (x, y, z) = (0.58, 0.58, 0.58). The largest voltage coefficient g of a plate with electrodes on its faces, which is d over the free crystal's permittivity, both along its normal, is 7.5 mV m/N, along (x, y, z) = (0.58, 0.58, 0.58). The largest shear coefficient of any cut is 2.5 pC/N in size, with the field along c, and the shear in the plane normal to the field. The crystal isn't polar, so an equal pressure on all sides gives no polarisation.", "No total e here reaches 0.1 C/m², and two programs' values can differ by 0.02 C/m², so e and the figures that follow from it are rough."]}, "run_times": {"this_property": ["r²SCAN+rVV10 finite-difference Γ-point phonons with their ground state (8 atoms, 5×5×5 k-mesh): 62 s on 16 vCPUs (AMD EPYC).", "r²SCAN DFPT permittivity and Born charges with their ground state (8 atoms, 5×5×5 k-mesh, further k-points of its own for the field's response): 54 s on 16 vCPUs (AMD EPYC).", "r²SCAN+rVV10 single point with Berry-phase polarisation, 3 runs (8 atoms, 6×6×6 k-mesh): 17 to 25 s each on 4 vCPUs (AMD EPYC), summing to 63 s.", "r²SCAN+rVV10 single point with Berry-phase polarisation, 2 runs (8 atoms, 6×6×6 k-mesh): 13 to 15 s each on 16 vCPUs (AMD EPYC).", "Together these used 43 vCPU-minutes."]}}